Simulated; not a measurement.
{"formula": "Ni5Pd7", "space_group": "C2/m", "property": "Bader charges", "method": {"name": "r²SCAN, with Bader's analysis of the density", "program": "our DFT code", "known_error": "In our tests on over 100 crystals, our DFT code's and VASP's mean charges of an element differed by 0.01 e in the median, and by about 0.3 e at most, in perchlorates, where our DFT code's match a calculation with all the electrons."}, "notes": ["Sites are numbered by element in the order of the structure's list, and are given only where an element's atoms differ by 0.05 e or more.", "A Bader charge is not an oxidation state: in a salt it's usually smaller, and in an alloy it also counts how the atoms share the space.", "Our own script averages the atoms' charges, and gives any maximum of the density on a bond between two like atoms of a non-metal or metalloid to those atoms.", "Electrons between the atoms, as in an electride, count as an atom's unless the density has a maximum there.", "The remaining notes are on the crystal's structure and ground state.", "r²SCAN can give a metal moments that are too large, or that the real one lacks, and can choose the wrong order."], "structure": {"cell": {"a": 13.602, "b": 2.717, "c": 10.763, "beta": 126.01}, "sites": [["Ni", "2a", 0, 0, 0], ["Ni", "4i", 0.0013, 0, 0.2626], ["Ni", "4i", 0.3295, 0, 0.4958], ["Pd", "2c", 0, 0, 0.5], ["Pd", "4i", 0.3305, 0, 0.2496], ["Pd", "4i", 0.345, 0, 0.7461], ["Pd", "4i", 0.3473, 0, 0.011]], "relaxed_in": "r²SCAN", "starting_structure": "a calculated one from the Alexandria database"}, "values": {"mean_charges_e": {"Ni": 0.28, "Pd": -0.2}, "charges_of_unlike_sites_e": {"Ni1": 0.32, "Ni2": 0.3, "Ni3": 0.25, "Pd1": -0.2, "Pd2": -0.14, "Pd3": -0.28, "Pd4": -0.19}, "mean_basin_volumes_Å3": {"Ni": 11.1, "Pd": 15.1}}, "ground_state": {"method": "r²SCAN", "program": "our DFT code", "energy_above_hull_meV_per_atom": 32, "magnetic_order": "ferromagnetic"}, "run_times": {"this_property": ["Our DFT code, r²SCAN single point with Bader charges (12 atoms, 640 k-points, spin-polarised): 1.9 min on 16 vCPUs (AMD EPYC)."]}}